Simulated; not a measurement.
{"formula": "MnMo2Cl10", "space_group": "P-1", "property": "orbital make-up of the electronic states", "method": {"name": "r²SCAN+U+rVV10 (U = 1.7 eV on Mn and 2.7 eV on Mo), with Löwdin's projections of the states", "program": "our DFT code", "known_error": "In our tests on eleven compounds of Cr to Ni, VASP's U, which acts on other orbitals than our DFT code's, gave the d states 1 to 9 points more of the valence edge, in one made the lowest empty state another band's, and moved the d states' centre up by up to 0.4 eV and the anion's p down by up to 0.6 in the five where those were compared, while another choice of orbitals often changes a share by 10 to 60% of itself."}, "notes": ["Our DFT code projects the states on free atoms' orbitals, made orthogonal by Löwdin's method, and our own script averages over energy, so counts and shares are approximate.", "A shell's centre is the mean energy of the middle 80% of its filled states, over all its element's atoms, and its marks are the means around their 10% and 90% points. Its count includes its share of the bonds, so a formally empty shell has one too.", "Energies are from the valence-band top, and states are counted down to −12 eV, or −17 for Mo 4d and Cl 3p. A shell may have gaps between its marks, so its centre is a mean and needn't be a level. Weight in a distant band can pull a mark far out, and the centre too.", "The U lowers the filled states of the shell that it acts on and raises the empty ones, so these figures depend on its size.", "The shares of the highest filled and the lowest empty state are means over any states that are degenerate with them. Those within 0.3 eV can differ, since a flatter band nearby can outweigh that state.", "The rest of the states lies in shells that aren't named, such as most elements' outer s, or in no orbital, as between the atoms. Most metals' empty p shells aren't projected on, so their neighbours' counts and shares take in part of that weight.", "The remaining notes are on the crystal's structure and ground state.", "r²SCAN+U+rVV10 can choose the wrong magnetic order, or give one to a crystal that really has none.", "With a U, an order of the d orbitals can distort a crystal far more than it really does."], "caution": "The crystal's structure or ground state is in some doubt; see the notes after the results.", "structure": {"cell": {"a": 9.444, "b": 11.756, "c": 12.396, "alpha": 78.83, "beta": 71.4, "gamma": 87.04}, "sites": [["Mn", "2i", 0.0846, 0.2509, 0.2274], ["Mn", "2i", 0.094, 0.2512, 0.7217], ["Mo", "2i", 0.0989, 0.7492, 0.9791], ["Mo", "2i", 0.1042, 0.7503, 0.475], ["Mo", "2i", 0.4935, 0.2492, 0.1255], ["Mo", "2i", 0.496, 0.2449, 0.6225], ["Cl", "2i", 0.0855, 0.1337, 0.9051], ["Cl", "2i", 0.0881, 0.1319, 0.4147], ["Cl", "2i", 0.0898, 0.8679, 0.2882], ["Cl", "2i", 0.092, 0.3679, 0.5438], ["Cl", "2i", 0.0938, 0.3697, 0.037], ["Cl", "2i", 0.0974, 0.6257, 0.1613], ["Cl", "2i", 0.0984, 0.6258, 0.6574], ["Cl", "2i", 0.0998, 0.8753, 0.7978], ["Cl", "2i", 0.2921, 0.3626, 0.7257], ["Cl", "2i", 0.3021, 0.631, 0.8707], ["Cl", "2i", 0.3052, 0.8757, 0.4794], ["Cl", "2i", 0.3075, 0.1293, 0.1177], ["Cl", "2i", 0.3081, 0.123, 0.6156], ["Cl", "2i", 0.3079, 0.6298, 0.3677], ["Cl", "2i", 0.3099, 0.8694, 0.9815], ["Cl", "2i", 0.3148, 0.3701, 0.2255], ["Cl", "2i", 0.4919, 0.8613, 0.7082], ["Cl", "2i", 0.4955, 0.6387, 0.0478], ["Cl", "2i", 0.4974, 0.6375, 0.5513], ["Cl", "2i", 0.4968, 0.8631, 0.2012]], "relaxed_in": "r²SCAN+U+rVV10 (U = 1.7 eV on Mn and 2.7 eV on Mo)", "starting_structure": "a guess, made by putting other elements into another crystal's structure, and relaxing or resizing it with learned potentials"}, "values": {"filled_shells": {"Mn 3d": {"electrons_per_atom": 5.1, "centre_eV": -3.38, "lower_mark_eV": -5.0, "upper_mark_eV": -0.9}, "Mo 4d": {"electrons_per_atom": 4.5, "centre_eV": null, "lower_mark_eV": null, "upper_mark_eV": -0.6}, "Cl 3p": {"electrons_per_atom": 5.4, "centre_eV": -2.72, "lower_mark_eV": -4.6, "upper_mark_eV": -1.1}}, "shares_within_0.3_eV_of_the_valence_band_top_percent": {"Cl 3p": 61, "Mn 3d": 19, "Mo 4d": 18, "the rest": 2}, "shares_within_0.3_eV_of_the_conduction_band_bottom_percent": {"Cl 3p": 53, "Mo 4d": 31, "Mn 3d": 14, "the rest": 2}, "shares_of_the_highest_filled_state_percent": {"Cl 3p": 61, "Mn 3d": 30, "Mo 4d": 6, "the rest": 2}, "shares_of_the_lowest_empty_state_percent": {"Cl 3p": 58, "Mn 3d": 27, "Mo 4d": 12, "the rest": 2}, "other_spins_edge_below_the_valence_band_top_eV": 0.03, "other_spins_edge_above_the_conduction_band_bottom_eV": 1.21, "top_and_bottom_have_opposite_spins": true}, "ground_state": {"method": "r²SCAN+U+rVV10", "program": "our DFT code", "energy_above_hull_meV_per_atom": 15, "magnetic_order": "ferrimagnetic"}, "notes_on_the_results": {"notes": ["Part of Mo 4d lies far down, among the s bands, which pull its lower mark down to −8.0 eV, and can pull its centre too, which comes out at −3.44 eV, so neither is given as a value.", "The remaining notes are on the crystal's structure and ground state.", "The crystal's relaxation began in space group C2/c with 26 atoms in the primitive cell, and didn't keep that symmetry.", "The electrons with a U may settle in several states, and this is the lowest that a search found in this cell.", "A U works against bonds between atoms of Mo or W, and favours moments in their place. In this crystal, atoms of Mo or W have moments, and their polyhedra share edges or faces. Not all such neighbours really bond. But if these do, their moments, their couplings and the gap may be false, and a form with shorter bonds may be more stable.", "The gap in r²SCAN+U+rVV10 may be too narrow, but a U on Mo or W can also open a gap in a crystal that is really a metal."]}, "run_times": {"this_property": ["Our DFT code, r²SCAN+U+rVV10 single point with density of states (52 atoms, 36 k-points, 175-point k-mesh for the density of states, spin-polarised): 23 min on 16 vCPUs (Intel Xeon)."]}}